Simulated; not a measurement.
{"formula": "MoPd12Al3", "space_group": "P4/mmm", "property": "magnetic ground state among collinear orders", "method": {"name": "r²SCAN", "program": "dft", "known_error": "On metals with no moment on V to Ni or in an f shell in our tests, it told rightly whether a magnet has a net moment or is an antiferromagnet in 4 of 7, gave moments to 7 of 18 that have no magnetic order, and made weak magnets' moments several times too large. Its competing phases and elements may have used any of our builds. Put on one zero, their energies agreed within 0.13 meV per atom in nine of ten, but about one magnetic run in fifty ended in another state."}, "notes": ["The moments are spins alone, and a site's is that within a sphere whose radius is about 0.4 of its atom's shortest bond.", "The polarisation is averaged over about 0.1 eV."], "caution": "Some of these results are doubtful; see the notes after them.", "structure": {"cell": {"a": 3.877, "c": 15.552}, "sites": [["Mo", "1a", 0, 0, 0], ["Pd", "1c", 0.5, 0.5, 0], ["Pd", "1d", 0.5, 0.5, 0.5], ["Pd", "2h", 0.5, 0.5, 0.2489], ["Pd", "4i", 0, 0.5, 0.1234], ["Pd", "4i", 0, 0.5, 0.3754], ["Al", "1b", 0, 0, 0.5], ["Al", "2g", 0, 0, 0.2589]], "relaxed_in": "r²SCAN", "starting_structure": "a calculated one from the Alexandria database"}, "values": {"magnetic_order": "ferromagnetic", "kind_of_order_is_decided_in_this_method": false, "net_moment_μB_per_formula_unit": 0.57, "magnetisation_T": 0.028, "site_moments_μB": {"Mo": 0.5}, "spin_polarisation_at_fermi_level_percent": 15, "list_of_orders": [{"order": "parallel spins", "energy_meV_per_magnetic_atom": 0}, {"order": "spins opposed in none of the Mo–Mo pairs at 3.88 Å and all at 15.55 Å", "energy_meV_per_magnetic_atom": 0.4}, {"order": "spins opposed in all of the Mo–Mo pairs at 3.88 Å and none at 15.55 Å", "energy_meV_per_magnetic_atom": 2.9}, {"order": "spins opposed in all of the Mo–Mo pairs at 3.88 Å and all at 15.55 Å", "energy_meV_per_magnetic_atom": 3.9}]}, "ground_state": {"method": "r²SCAN", "program": "dft", "energy_above_hull_meV_per_atom": 34}, "notes_on_the_results": {"notes": ["By their coarse meshes of k-points, the list's energies can be several meV off.", "The magnetic order is undecided, since the lowest states are too close to rank with confidence. One of them has opposed spins and no net moment, and the values are for another. DFT often gives a metal weak moments that the real one lacks, so this one's may not be real.", "This is the lowest state found from seven collinear starts. The list's distances and energies, per Mo, are from rougher runs with fewer k-points, on the structure relaxed from parallel spins. With the full k-points, and relaxed only where that promised a gain, the best other state lies 0.9 meV per Mo higher. The list leaves out the state without moments, which lies at +7.7."]}}